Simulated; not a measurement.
{"formula": "Cs2RbInBi2", "space_group": "Ibam", "property": "effective masses", "method": {"name": "r²SCAN+rVV10 without spin–orbit coupling or phonons, as the bare bands' conductivity masses, averaged over each edge's carriers at 300 K", "program": "The DFT code and BoltzTraP2 26.3.1", "known_error": "In our tests on two lead chalcogenides, of whose gaps spin–orbit coupling takes much, masses without it were about four times the measured ones or more."}, "notes": ["A carrier's mass is the harmonic mean over directions.", "The distance to the next band is the least at one k-point, among the states within 0.1 eV of the edge.", "Coordinates of k are in the reciprocal axes of the conventional cell.", "The remaining notes are on the crystal's structure and ground state.", "The ground state's two gaps alone don't show whether spin–orbit coupling has inverted the bands.", "Without spin–orbit coupling, the gap in r²SCAN+rVV10 of a compound of Pb, Bi or Po can be far wider than the real one, as it is in PbTe and Bi₂Te₃.", "With spin–orbit coupling a gap in r²SCAN+rVV10 is usually too narrow, unless the bands are inverted, so it needn't be nearer the real one than the gap without."], "caution": "Some of these results are doubtful; see the notes after them.", "values": {"electron_mass_mₑ": 0.13, "electron_masses_by_direction_mₑ": {"along a": 0.12, "along c": 0.12, "along b": 0.16}, "electron_density_of_states_mass_mₑ": 0.12, "effective_density_of_conduction_states_at_300_K_per_cm3": 1.1e+18, "conduction_bottom_at": "Γ", "distance_to_the_next_conduction_band_eV": 0.71, "hole_mass_mₑ": 1.2, "hole_masses_by_direction_mₑ": {"along a": 0.73, "along c": 1.2, "along b": 3.4}, "hole_density_of_states_mass_mₑ": 1.8, "effective_density_of_valence_states_at_300_K_per_cm3": 6.2e+19, "valence_top_at": "near k = (0, 0.5, 0)", "distance_to_the_next_valence_band_eV": 0.01}, "structure": {"cell": {"a": 8.485, "b": 16.808, "c": 7.76}, "sites": [["Cs", "8j", 0.2374, 0.3309, 0], ["Rb", "4a", 0, 0, 0.25], ["In", "4b", 0.5, 0, 0.25], ["Bi", "8j", 0.1895, 0.5978, 0]], "relaxed_in": "r²SCAN+rVV10", "starting_structure": "a calculated one from the Alexandria database"}, "ground_state": {"method": "r²SCAN+rVV10", "program": "dft", "energy_above_hull_meV_per_atom": 0, "magnetic_order": "none"}, "notes_on_the_results": {"notes": ["Spin–orbit coupling, which is left out, takes much of HSE06's gap, so the real masses may be far from these, and even several times lighter.", "Spin–orbit coupling may invert these bands, which would make these masses false."]}, "run_times": {"this_property": ["r²SCAN+rVV10 single point with band energies, 6 runs (12 atoms, 48 k-points): from 12 s (bands at 22 k-points) to 57 s (bands at 257 k-points) on 16 vCPUs, summing to 3.5 min.", "r²SCAN+rVV10 single point with band energies (12 atoms, 48 k-points, bands at 1 k-point): 25 s on 4 vCPUs (Intel Xeon).", "BoltzTraP2, band interpolation and Boltzmann transport (12 atoms, 5 bands, 513 irreducible k-points): 7 s on 4 vCPUs (AMD EPYC).", "Together these used 58 vCPU-minutes."]}}